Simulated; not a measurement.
{"formula": "NpTaO6", "space_group": "C2/m", "property": "effective masses", "method": {"name": "r²SCAN without spin–orbit coupling or phonons, as the bare bands' conductivity masses, averaged over each edge's carriers at 300 K", "program": "The DFT code and BoltzTraP2 26.3.1"}, "notes": ["A carrier's mass is the harmonic mean over directions.", "The distance to the next band is the least at one k-point, among the states within 0.1 eV of the edge.", "Values are capped at 50 mₑ. A heavier mass is only rough, and the interpolation's noise can make it far too light.", "In reality an actinide's 5f bands are much changed by spin–orbit coupling and by correlation, which are left out, so the figures for any edge that is made of them are only a rough guide.", "Coordinates of k are in the reciprocal axes of the conventional cell.", "The remaining notes are on the crystal's structure and ground state.", "Where empty 5f levels set the gap, that in r²SCAN can be far narrower than a hybrid functional's, and we haven't tested it against measurement.", "With spin–orbit coupling a gap in r²SCAN is usually too narrow, so it needn't be nearer the real one than the gap without."], "caution": "Some of these results are doubtful; see the notes after them.", "structure": {"cell": {"a": 9.51, "b": 5.616, "c": 5.493, "beta": 125.21}, "sites": [["Np", "2a", 0, 0, 0], ["Ta", "2d", 0, 0.5, 0.5], ["O", "4i", 0.252, 0, 0.1748], ["O", "8j", 0.0389, 0.252, 0.2912]], "relaxed_in": "r²SCAN", "starting_structure": "a calculated one from the Alexandria database"}, "values": {"electron_mass_mₑ": "over 50", "electron_masses_by_direction_mₑ": {"along b": "over 50", "at 27° from the normal to the ab plane": "over 50", "at 7° from [10−1]": "over 50"}, "electron_density_of_states_mass_mₑ": "over 50", "conduction_bottom_at": "Γ", "distance_to_the_next_conduction_band_eV": 0.35, "hole_mass_mₑ": 2.8, "hole_masses_by_direction_mₑ": {"at 17° from c": 2.1, "along b": 2.2, "at 17° from the normal to the bc plane": 7.5}, "hole_density_of_states_mass_mₑ": 5.9, "effective_density_of_valence_states_at_300_K_per_cm3": 3.6e+20, "valence_top_at": "near k = (0.25, 0, 0.15)", "distance_to_the_next_valence_band_eV": 0.11}, "ground_state": {"method": "r²SCAN", "program": "dft", "energy_above_hull_meV_per_atom": 128, "magnetic_order": "none"}, "notes_on_the_results": {"notes": ["The conduction band comes within 0.02 eV of its bottom at a point near k = (0.25, 0, 0.15) too.", "Electrons, whose edge lies at Γ: 980 mₑ along b, 1200 at 27° from the normal to the ab plane and 4000 at 7° from [10−1], with a harmonic mean of 1400. Their band comes within 0.02 eV of that edge at a point near k = (0.25, 0, 0.15), where the gap counts as direct. Their density-of-states mass, with all bands and valleys, is 58 mₑ. At the edge's own wavevector, the next band lies 0.96 eV higher. Among the states within 0.1 eV of the edge, that vertical distance falls to about 0.35 eV.", "HSE06 puts the conduction bottom at zone-boundary point k = (1, 0, −0.5), so the electrons' masses may differ from these.", "With spin–orbit coupling the conduction bottom is at the zone-boundary point k = (1, 0, −0.5), so the electrons' masses may differ from these.", "The gap of these bands, 1.13 eV, is well under HSE06's with spin–orbit coupling, 2.21, so their edges may be other states than the real ones, or have other shapes."], "on_the_method": {"known_error": "We have no test on bands as narrow as its electrons', whose masses depend strongly on the functional, and whose real carriers often hop as small polarons."}}, "run_times": {"this_property": ["r²SCAN single point with band energies, 2 runs (8 atoms, 72 k-points): 13 s (bands at 1 k-point) and 23 s (bands at 121 k-points) on 4 vCPUs (Intel Xeon).", "r²SCAN single point with band energies, 4 runs (8 atoms, 72 k-points): from 8 s (bands at 275 k-points) to 16 s (bands at 320 k-points) on 16 vCPUs (Intel Xeon), summing to 46 s.", "BoltzTraP2, band interpolation and Boltzmann transport (8 atoms, 6 bands, 648 irreducible k-points): 13 s on 4 vCPUs (AMD EPYC).", "Together these used 16 vCPU-minutes."]}}